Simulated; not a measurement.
{"material": "Hf0.5Zr0.5O2 with Al on 6.25% of the cation sites and Ta on 6.25% of the cation sites, as a (001) film at 0% biaxial strain", "wanted": "its permittivity, stiffness and piezoelectric constants", "series": ["Hf0.5Zr0.5O2 with 2 X on cation sites and 2 Ta on cation sites, in a cell of 32 formula units, as a (001) film at 0% strain: the element X changes", "Fluorite oxides with 2 Al on cation sites and 2 Ta on cation sites, in a cell of 32 formula units, as a (001) film at 0% strain: the host changes", "Hf0.5Zr0.5O2 with 2 Al on cation sites and 2 Ta on cation sites, in a cell of 32 formula units, as a (001) film: the strain changes"], "method": "Plane-wave PAW DFT in our DFT code, at 0 K, in a neutral periodic cell of 32 formula units, Hf14Zr14Al2Ta2O64, with a smooth cutoff centred at 570 eV (510 in HSE06). Structures were searched with the learned potential PET-MAD, and relaxed on the forces of r²SCAN+rVV10. The cations are in one fixed quasi-random arrangement. The search for the tetragonal phase leans against forms in which Hf and Zr lose their eighth bond, so such a form can lie lower. The film is a bulk cell with no surfaces, whose plane is held at this strain from the same composition's stress-free polar phase (positive is tensile). It can stretch and shear out of that plane. The other phases are clamped to that plane, each in the lowest of the orientations that fit it best. One that wasn't found may last in an orientation that fits less well. Values in r²SCAN, PBEsol and LDA are each relaxed again in that functional, on its own lattice. Gaps are between the last filled and the first empty level on four k-points that include Γ, after a search for lower electronic states, and HSE06's are on the r²SCAN+rVV10 structures. Optical permittivities and Born charges are by perturbation theory, on k-points that our DFT code refines. The ions' harmonic response, the stiffness and the Berry phases are by finite differences on the k-point (¼, ¼, ¼).", "definitions": "Permittivities are relative and at fixed strain, stiffnesses are at fixed field, and piezoelectric constants are the proper ones. All are those of one domain, with no part from moving walls, hopping defects or a change of phase. Axes 1, 2 and 3 are x, y and z, which lie along or near each cell's a, b and c. In the polar phase a is the long axis, and c points along the polarisation as counted from the fluorite structure. The tetragonal phase has a cell like the fluorite's, and its fourfold axis is that of its largest shift, which is usually a. d33f is along the normal of the film, with the plane across it clamped. A mean is a third of the trace. Stiffnesses are the slopes of the stress in the strained state, and C13 is that of σ3. The effective polar frequency is that at which one vibration with all the Born charges' strength would give the ions' part of the permittivity. The shifts are means along axis 3, for a field or a strain along it, and linearity is tested only there. Coordinations are Hoppe's effective ones.", "known_errors": ["Mean errors of r²SCAN+rVV10 against measurements at room temperature, with marks that were set beforehand: monoclinic and polar fluorites' static permittivity, 17% on 4 values (mark 25%); bulk yttria-stabilised zirconia's static permittivity, 21% on 4 values (mark 20%) and 44% on 1 change with doping, which misses; doped tetragonal and cubic films' static permittivity, 41% on 6 values (mark 25%), which misses; yttria-stabilised zirconia's optical permittivity, 9% on 1 value (mark 10%).", "For HfO2 and its alloys alone, the sizes were off by these amounts: static permittivity −31 to +145% (8 values).", "For ZrO2 and its alloys alone, the sizes were off by these amounts: static permittivity −11 to +27% (6 values); optical permittivity +9% (1 value).", "Laboratories differ by up to about half on these permittivities. Stiffnesses, piezoelectric constants, strained films and uncompensated vacancies weren't checked against measurements.", "Against denser k-meshes, in one or two doped cells, the semilocal permittivities, stiffnesses and e33 moved by 0.2% at most, and the shears' e by under 2%, but the one k-point splits tetragonal HfO2's two equal principal values by up to 6%.", "In 16 polar cells VASP, along our DFT code's patterns of shifts, differed on average by 2.9% in the ions' part of ε33, 3.7% in e33 and 0.6% in C33.", "In 3 doped hafnias, the standard deviation between two or three quasi-random arrangements was 0 to 2% in the monoclinic phase's mean static permittivity, 1 to 5% in the polar one's, 18 to 39% in the tetragonal one's and 7 to 43% in e33.", "In 5 doped zirconias, the standard deviation between two or three quasi-random arrangements was 0 to 1% in the monoclinic phase's mean static permittivity, 1 to 10% in the polar one's, 2 to 7% in the tetragonal one's and 3 to 32% in e33."], "doubts": ["Some of these results are doubtful; see the notes after them."], "phases": {"polar orthorhombic (Pca2₁)": {"mean_static_permittivity": {"r²SCAN+rVV10": 23.5, "r²SCAN": 24.6, "PBEsol": 24.7, "LDA": 23.1}, "static_permittivity_normal_to_the_film": {"r²SCAN+rVV10": 25.4, "r²SCAN": 26.8, "PBEsol": 26.1, "LDA": 24.2}, "static_permittivity_11_22_33": {"r²SCAN+rVV10": [19.6, 25.4, 25.4], "r²SCAN": [20.1, 27.0, 26.8], "PBEsol": [20.8, 27.2, 26.1], "LDA": [19.7, 25.3, 24.2]}, "mean_optical_permittivity": {"r²SCAN+rVV10": 4.86, "r²SCAN": 4.84, "PBEsol": 5.3, "LDA": 5.3}, "e33_C_per_m2": {"r²SCAN+rVV10": -1.64, "r²SCAN": -1.61, "PBEsol": -1.55, "LDA": -1.67}, "e31_C_per_m2": {"r²SCAN+rVV10": -2.33, "r²SCAN": -2.79, "PBEsol": -2.18, "LDA": -1.72}, "e32_C_per_m2": {"r²SCAN+rVV10": -1.82, "r²SCAN": -1.88, "PBEsol": -1.73, "LDA": -1.64}, "e15_C_per_m2": {"r²SCAN+rVV10": -0.39, "r²SCAN": -0.5, "PBEsol": -0.38, "LDA": -0.27}, "e24_C_per_m2": {"r²SCAN+rVV10": 0.72, "r²SCAN": 0.72, "PBEsol": 0.77, "LDA": 0.77}, "d33f_pm_per_V": {"r²SCAN+rVV10": -4.22, "r²SCAN": -4.21, "PBEsol": -4.17, "LDA": -4.31}, "C11_C22_C33_GPa": {"r²SCAN+rVV10": [340, 392, 392], "r²SCAN": [301, 387, 391], "PBEsol": [332, 377, 377], "LDA": [381, 397, 391]}, "C23_C13_C12_GPa": {"r²SCAN+rVV10": [131, 98, 128], "r²SCAN": [129, 84, 112], "PBEsol": [128, 100, 128], "LDA": [137, 119, 151]}, "C44_C55_C66_GPa": {"r²SCAN+rVV10": [88, 79, 121], "r²SCAN": [86, 68, 114], "PBEsol": [82, 75, 115], "LDA": [87, 86, 125]}, "gap_eV": {"r²SCAN+rVV10": 4.21, "r²SCAN": 4.22, "PBEsol": 3.72, "LDA": 3.71, "HSE06": 5.36}, "lattice_constants_A": {"r²SCAN+rVV10": [5.252, 4.998, 5.039], "r²SCAN": [5.274, 5.01, 5.053], "PBEsol": [5.243, 4.996, 5.032], "LDA": [5.193, 4.958, 4.99]}, "what_explains_them_in_r²SCAN+rVV10": {"angles_deg": [90.6, 89.1, 90.0], "volume_per_cation_site_A3": 33.06, "density_g_per_cm3": 8.186, "by_element": {"Al": {"coordination": 5.7, "bond_A": 1.96, "bader_charge_e": 2.6, "mean_born_charge_e": 3.43, "shift_against_O_pm_per_MV_per_cm": 0.45, "shift_against_O_pm_per_percent_of_strain": -0.55}, "Hf": {"coordination": 6.6, "bond_A": 2.122, "bader_charge_e": 2.73, "mean_born_charge_e": 5.24, "shift_against_O_pm_per_MV_per_cm": 0.85, "shift_against_O_pm_per_percent_of_strain": -1.14}, "Zr": {"coordination": 6.6, "bond_A": 2.139, "bader_charge_e": 2.69, "mean_born_charge_e": 5.31, "shift_against_O_pm_per_MV_per_cm": 0.88, "shift_against_O_pm_per_percent_of_strain": -1.27}, "Ta": {"coordination": 6.5, "bond_A": 2.037, "bader_charge_e": 3.04, "mean_born_charge_e": 6.18, "shift_against_O_pm_per_MV_per_cm": 0.66, "shift_against_O_pm_per_percent_of_strain": -0.74}, "O": {"coordination": 3.3, "bond_A": 2.111, "bader_charge_e": -1.36, "mean_born_charge_e": -2.61}}, "mean_stress_in_the_plane_GPa": 0.0, "anions'_mean_polar_shift_A": 0.256, "effective_polar_frequency_per_cm": 306, "ions'_part_of_the_permittivity_33": {"linear": 20.6, "between fields of ±1 MV/cm": 20.6}, "with_the_ions_clamped": {"e33_C_per_m2": 0.6, "C33_GPa": 450}, "ions'_part_of_e33_C_per_m2": {"linear": -2.24, "between strains of ±0.5%": -2.24}}}, "tetragonal (P4₂/nmc)": {"orientation": "It has its fourfold axis in the film's plane.", "mean_static_permittivity": {"r²SCAN+rVV10": 34.6, "r²SCAN": 33.0, "PBEsol": 33.1, "LDA": 32.9}, "static_permittivity_normal_to_the_film": {"r²SCAN+rVV10": 42.2, "r²SCAN": 40.2, "PBEsol": 39.2, "LDA": 38.1}, "static_permittivity's_principal_values": {"r²SCAN+rVV10": [18.8, 38.4, 46.5], "r²SCAN": [18.3, 38.3, 42.5], "PBEsol": [19.3, 38.3, 41.8], "LDA": [18.9, 37.7, 41.9]}, "mean_optical_permittivity": {"r²SCAN+rVV10": 4.83, "r²SCAN": 4.8, "PBEsol": 5.25, "LDA": 5.27}, "gap_eV": {"r²SCAN+rVV10": 4.3, "r²SCAN": 4.36, "PBEsol": 3.82, "LDA": 3.74, "HSE06": 5.45}, "lattice_constants_A": {"r²SCAN+rVV10": [5.252, 4.998, 5.054], "r²SCAN": [5.274, 5.01, 5.068], "PBEsol": [5.243, 4.996, 5.051], "LDA": [5.193, 4.958, 5.006]}, "share_of_Hf_and_Zr_with_eight_bonds_of_those_that_vacancies_allow": {"r²SCAN+rVV10": 0.64, "r²SCAN": 0.61, "PBEsol": 0.54, "LDA": 0.64}, "what_explains_them_in_r²SCAN+rVV10": {"angles_deg": [90.4, 86.7, 90.0], "volume_per_cation_site_A3": 33.12, "density_g_per_cm3": 8.173, "by_element": {"Al": {"coordination": 4.0, "bond_A": 1.802, "bader_charge_e": 2.59, "mean_born_charge_e": 3.26, "shift_against_O_pm_per_MV_per_cm": 0.98}, "Hf": {"coordination": 6.3, "bond_A": 2.118, "bader_charge_e": 2.73, "mean_born_charge_e": 5.23, "shift_against_O_pm_per_MV_per_cm": 1.59}, "Zr": {"coordination": 6.3, "bond_A": 2.13, "bader_charge_e": 2.69, "mean_born_charge_e": 5.33, "shift_against_O_pm_per_MV_per_cm": 1.52}, "Ta": {"coordination": 5.9, "bond_A": 2.002, "bader_charge_e": 3.04, "mean_born_charge_e": 6.23, "shift_against_O_pm_per_MV_per_cm": 1.42}, "O": {"coordination": 3.0, "bond_A": 2.09, "bader_charge_e": -1.36, "mean_born_charge_e": -2.61}}, "mean_stress_in_the_plane_GPa": -1.7, "anions'_mean_tetragonal_shift_along_a_b_c_A": [0.33, 0.02, 0.03], "effective_polar_frequency_per_cm": 241, "ions'_part_of_the_permittivity_33": {"linear": 37.2, "between fields of ±1 MV/cm": 37.0}}}, "monoclinic (P2₁/c)": {"orientation": "It has its long axis (when stress-free) along the film's normal and its twofold axis in the film's plane.", "mean_static_permittivity": {"r²SCAN+rVV10": 19.3, "r²SCAN": 19.7, "PBEsol": 20.2, "LDA": 19.2}, "static_permittivity_normal_to_the_film": {"r²SCAN+rVV10": 16.1, "r²SCAN": 16.4, "PBEsol": 16.8, "LDA": 15.9}, "static_permittivity's_principal_values": {"r²SCAN+rVV10": [15.9, 20.9, 21.2], "r²SCAN": [16.2, 21.1, 21.8], "PBEsol": [16.6, 21.9, 22.1], "LDA": [15.7, 20.7, 21.1]}, "mean_optical_permittivity": {"r²SCAN+rVV10": 4.75, "r²SCAN": 4.72, "PBEsol": 5.15, "LDA": 5.16}, "gap_eV": {"r²SCAN+rVV10": 4.08, "r²SCAN": 4.08, "PBEsol": 3.54, "LDA": 3.53, "HSE06": 5.19}, "lattice_constants_A": {"r²SCAN+rVV10": [5.252, 4.998, 5.234], "r²SCAN": [5.274, 5.01, 5.264], "PBEsol": [5.243, 4.996, 5.245], "LDA": [5.193, 4.958, 5.196]}, "what_explains_them_in_r²SCAN+rVV10": {"angles_deg": [98.3, 89.7, 90.0], "volume_per_cation_site_A3": 33.99, "density_g_per_cm3": 7.963, "by_element": {"Al": {"coordination": 5.2, "bond_A": 1.947, "bader_charge_e": 2.6, "mean_born_charge_e": 3.5, "shift_against_O_pm_per_MV_per_cm": 0.72}, "Hf": {"coordination": 6.7, "bond_A": 2.127, "bader_charge_e": 2.72, "mean_born_charge_e": 5.16, "shift_against_O_pm_per_MV_per_cm": 0.42}, "Zr": {"coordination": 6.6, "bond_A": 2.134, "bader_charge_e": 2.68, "mean_born_charge_e": 5.24, "shift_against_O_pm_per_MV_per_cm": 0.46}, "Ta": {"coordination": 6.7, "bond_A": 2.041, "bader_charge_e": 3.04, "mean_born_charge_e": 6.25, "shift_against_O_pm_per_MV_per_cm": 0.38}, "O": {"coordination": 3.3, "bond_A": 2.113, "bader_charge_e": -1.36, "mean_born_charge_e": -2.58}}, "mean_stress_in_the_plane_GPa": 1.1, "effective_polar_frequency_per_cm": 342, "ions'_part_of_the_permittivity_33": {"linear": 11.5, "between fields of ±1 MV/cm": 11.6}}}}, "r²SCAN+rVV10_structure_of_the_polar_phase": {"cell_A": [[10.504, 0.0, 0.0], [0.0, 9.997, 0.0], [0.152, -0.102, 10.076]], "fractional_positions": {"Al": "0.9687 0.0033 0.9838; 0.4655 0.5062 0.4856", "Hf": "0.9817 0.9882 0.5049; 0.0171 0.7650 0.2488; 0.9899 0.4934 0.4984; 0.0175 0.2556 0.7475; 0.7312 0.7506 0.5002; 0.7371 0.2584 0.5006; 0.5135 0.7490 0.7429; 0.5169 0.7583 0.2499; 0.4829 0.4903 0.0050; 0.5167 0.2646 0.7491; 0.2691 0.9892 0.2481; 0.2363 0.7589 0.0010; 0.2327 0.7587 0.5016; 0.2303 0.2485 0.9972", "Zr": "0.0158 0.7644 0.7587; 0.9873 0.4898 0.0012; 0.0164 0.2497 0.2447; 0.7625 0.9904 0.7526; 0.7708 0.9913 0.2477; 0.7394 0.7577 0.0009; 0.7678 0.4931 0.2555; 0.7328 0.2564 0.0067; 0.4903 0.9943 0.9960; 0.4860 0.9902 0.5046; 0.2648 0.9889 0.7568; 0.2710 0.4912 0.7467; 0.2634 0.4924 0.2517; 0.2384 0.2557 0.4976", "Ta": "0.7707 0.4884 0.7521; 0.5154 0.2677 0.2619", "O": "0.8646 0.8618 0.8773; 0.8818 0.8519 0.6263; 0.8650 0.8539 0.3755; 0.8982 0.8671 0.1206; 0.9302 0.5884 0.8198; 0.8152 0.5851 0.5782; 0.9337 0.5936 0.3247; 0.8180 0.5901 0.0743; 0.8600 0.3579 0.8710; 0.8948 0.3607 0.6262; 0.8645 0.3580 0.3770; 0.8849 0.3546 0.1243; 0.9318 0.0919 0.8224; 0.8158 0.0920 0.5753; 0.9299 0.0919 0.3295; 0.8206 0.0900 0.0665; 0.6142 0.8816 0.8711; 0.6328 0.8864 0.6230; 0.6164 0.8976 0.3730; 0.6416 0.8928 0.1227; 0.6877 0.6492 0.8127; 0.5634 0.6433 0.5643; 0.6843 0.6626 0.3190; 0.5696 0.6566 0.0709; 0.6195 0.4000 0.8809; 0.6592 0.3795 0.6442; 0.6010 0.3964 0.3932; 0.6305 0.3935 0.1378; 0.6745 0.1533 0.8345; 0.5703 0.1574 0.5738; 0.6810 0.1716 0.3150; 0.5643 0.1619 0.0865; 0.3657 0.8540 0.8749; 0.3831 0.8522 0.6256; 0.3668 0.8600 0.3745; 0.3959 0.8579 0.1232; 0.4338 0.5896 0.8276; 0.3192 0.5910 0.5647; 0.4332 0.5920 0.3219; 0.3168 0.5885 0.0729; 0.3668 0.3527 0.8769; 0.4028 0.3700 0.6200; 0.3682 0.3601 0.3747; 0.3905 0.3489 0.1316; 0.4342 0.0909 0.8176; 0.3178 0.0899 0.5721; 0.4371 0.1055 0.3222; 0.3176 0.0859 0.0668; 0.1072 0.9015 0.8932; 0.1320 0.8950 0.6322; 0.1155 0.8972 0.3813; 0.1530 0.8764 0.1404; 0.1834 0.6627 0.8199; 0.0677 0.6599 0.5747; 0.1809 0.6589 0.3262; 0.0683 0.6548 0.0725; 0.1145 0.3925 0.8720; 0.1417 0.3920 0.6219; 0.1148 0.3913 0.3721; 0.1370 0.3859 0.1217; 0.1847 0.1624 0.8155; 0.0674 0.1576 0.5692; 0.1858 0.1589 0.3164; 0.0641 0.1420 0.0645"}}, "notes_on_the_results": {"doubts": ["In every method the tetragonal cell has distorted with the cell's own period, and only 54 to 64% of the Hf and Zr that could have eight bonds keep them. That can halve its permittivity."]}, "run_times": ["one phase's search with PET-MAD, and its r²SCAN+rVV10 relaxations in our DFT code, 6 runs (96 atoms): 214 to 753 s each on 8 vCPUs (AMD EPYC).", "one phase's r²SCAN+rVV10 relaxations in our DFT code as a clamped film, with starts and steps from PET-MAD, 3 runs (96 atoms): 170 to 770 s each on 8 vCPUs (AMD EPYC, Intel Xeon).", "r²SCAN+rVV10 relaxations and responses to fields and strains, for 3 phases, in our DFT code (96 atoms): 2,836 s on 16 vCPUs (AMD EPYC).", "the phases relaxed again in r²SCAN, in our DFT code, with steps from PET-MAD (96 atoms): 332 s on 8 vCPUs (Intel Xeon).", "r²SCAN relaxations and responses to fields and strains, for 3 phases, in our DFT code (96 atoms): 2,188 s on 16 vCPUs (AMD EPYC).", "the phases relaxed again in PBEsol, in our DFT code, with steps from PET-MAD (96 atoms): 407 s on 8 vCPUs (Intel Xeon).", "PBEsol relaxations and responses to fields and strains, for 3 phases, in our DFT code (96 atoms): 2,235 s on 16 vCPUs (Intel Xeon).", "the phases relaxed again in LDA, in our DFT code, with steps from PET-MAD (96 atoms): 175 s on 8 vCPUs (Intel Xeon).", "LDA relaxations and responses to fields and strains, for 3 phases, in our DFT code (96 atoms): 3,149 s on 16 vCPUs (Intel Xeon).", "HSE06 single points in our DFT code, with a search for lower electronic states (96 atoms): 29 s on one H100."]}